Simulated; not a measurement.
{"formula": "Sr(OH)Br·4H2O", "space_group": "P-1", "property": "refractive index and optical absorption", "method": {"name": "r²SCAN+rVV10 by independent particles, moved to HSE06's gap, without excitons, local fields, phonons or spin–orbit coupling", "program": "dft", "known_error": "In our tests on 54 crystals with direct gaps over 1.2 eV, it missed the refractive index measured below the gap by 3% on average, while Abbe numbers were about a quarter too high, and absorption near the edge was often only half the measured."}, "notes": ["Local fields would lower the index and the absorption most for light polarised perpendicular to its layers. In our tests on four layered semiconductors, that index less the one within the layers was 0.2 to 0.6 too high, so a large birefringence may be half the real one, and a small one many times too small or of the wrong sign.", "The remaining notes are on the crystal's structure and ground state.", "The gap in r²SCAN+rVV10 is typically 20 to 30% too narrow, by our tests."], "caution": "Some of these results are doubtful; see the notes after them.", "structure": {"cell": {"a": 5.933, "b": 7.537, "c": 7.645, "alpha": 89.93, "beta": 72.13, "gamma": 88.46}, "sites": [["Sr", "2i", 0.1732, 0.4586, 0.2162], ["O", "2i", 0.142, 0.6585, 0.9347], ["O", "2i", 0.1765, 0.6608, 0.5021], ["O", "2i", 0.1973, 0.318, 0.6823], ["O", "2i", 0.4578, 0.3343, 0.9056], ["O", "2i", 0.4794, 0.3129, 0.3491], ["H", "2i", 0.1042, 0.7817, 0.972], ["H", "2i", 0.1281, 0.2005, 0.6992], ["H", "2i", 0.1457, 0.7819, 0.4699], ["H", "2i", 0.2928, 0.6648, 0.8279], ["H", "2i", 0.3079, 0.3198, 0.5508], ["H", "2i", 0.3142, 0.6709, 0.5526], ["H", "2i", 0.3641, 0.3265, 0.8179], ["H", "2i", 0.4727, 0.7845, 0.0951], ["H", "2i", 0.4586, 0.1887, 0.3271], ["Br", "2i", 0.1634, 0.0098, 0.2133]], "relaxed_in": "r²SCAN+rVV10", "starting_structure": "a guess, made by putting other elements into another crystal's structure, and relaxing or resizing it with learned potentials"}, "values": {"refractive_index_at_long_wavelengths": 1.59, "electronic_permittivity": 2.54, "refractive_index_at_589_nm": 1.61, "refractive_index_at_589_nm_by_polarisation": {"at 33° from b": 1.6, "perpendicular to the ab plane": 1.61, "at 31° from a": 1.62}, "birefringence_at_long_wavelengths": 0.017, "birefringence_at_589_nm": 0.019, "abbe_number": 50, "onset_of_direct_absorption_at_1_per_μm_eV": 5.59, "onset_above_band_gap_eV": 0.07, "onset_of_direct_absorption_at_10_per_μm_eV": 6.4, "direct_absorption_at_589_nm_per_μm": 0, "efficiency_of_an_ideal_solar_cell_0.5_μm_thick_by_direct_absorption_percent": 0.0}, "ground_state": {"method": "r²SCAN+rVV10", "program": "dft", "energy_above_hull_meV_per_atom": 0, "magnetic_order": "none"}, "notes_on_the_results": {"notes": ["Every transition is moved up by 0.87 eV, which makes the least direct gap 5.52 eV, as in HSE06. That is also its band gap.", "The transition across r²SCAN+rVV10's least direct gap, at Γ, is allowed: its Kane energy 2|p|²/m is 1.44 eV, as a mean over polarisations.", "Some polarisation reaches 1 per μm at 5.53 eV, and at 6.17 eV all of them do, a spread of 0.64 eV. The first polarisation lies perpendicular to the ab plane and the last perpendicular to the ac plane, 88° apart.", "Up to 13 eV, the mean ε₂, smoothed by 0.1 eV, has peaks of 3.4 at 9.0 eV and 2.3 at 11.8 eV.", "Spin–orbit coupling, which is left out, narrows the band gap by 0.06 eV, and may move the onsets by as much.", "The onsets share the error of HSE06's gap. In our tests on crystals other than halides to which it gave 4 to 6 eV, HSE06 missed 14 measured band gaps by 0.4 eV on average, nearly always too narrow, and 28 edges of absorption by as much, either way."]}, "run_times": {"this_property": ["HSE06 single point with band energies (32 atoms, 24 k-points, bands at 4 k-points): 38 s on 16 vCPUs (Intel Xeon).", "r²SCAN+rVV10 single point with independent-particle optics (32 atoms, 48 k-points, 24-point k-mesh for the optics, 145 bands, k·p interpolation between the k-points): 42 s on 16 vCPUs (Intel Xeon).", "r²SCAN+rVV10 single point with independent-particle optics (32 atoms, 48 k-points, 1 k-point for the optics, 63 empty bands): 20 s on 16 vCPUs (Intel Xeon).", "Together these used 27 vCPU-minutes."]}}